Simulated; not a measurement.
{"formula": "Mo5Si3", "space_group": "I4/mcm", "property": "Bader charges", "method": {"name": "r²SCAN, with Bader's analysis of the density", "program": "our DFT code", "known_error": "In our tests on over 100 crystals, our DFT code's and VASP's mean charges of an element differed by 0.01 e in the median, and by about 0.3 e at most, in perchlorates, where our DFT code's match a calculation with all the electrons."}, "notes": ["Sites are numbered by element in the order of the structure's list, and are given only where an element's atoms differ by 0.05 e or more.", "A Bader charge is not an oxidation state: in a salt it's usually smaller, and in an alloy it also counts how the atoms share the space.", "Our own script averages the atoms' charges, and gives any maximum of the density on a bond between two like atoms of a non-metal or metalloid to those atoms.", "Electrons between the atoms, as in an electride, count as an atom's unless the density has a maximum there."], "structure": {"cell": {"a": 9.644, "c": 4.891}, "sites": [["Mo", "4b", 0, 0.5, 0.25], ["Mo", "16k", 0.077, 0.224, 0], ["Si", "4a", 0, 0, 0.25], ["Si", "8h", 0.1672, 0.6672, 0]], "relaxed_in": "r²SCAN", "starting_structure": "a measured one from the Crystallography Open Database"}, "values": {"mean_charges_e": {"Mo": 0.33, "Si": -0.55}, "charges_of_unlike_sites_e": {"Mo1": 0.24, "Mo2": 0.35}, "mean_basin_volumes_Å3": {"Mo": 14.5, "Si": 13.8}}, "ground_state": {"method": "r²SCAN", "program": "our DFT code", "energy_above_hull_meV_per_atom": 0, "magnetic_order": "none"}, "run_times": {"this_property": ["Our DFT code, r²SCAN single point with Bader charges (16 atoms, 375 k-points): 61 s on 4 vCPUs (Intel Xeon)."]}}